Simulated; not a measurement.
{"formula": "Zr3ZnAl3Ge2", "space_group": "P-62m", "property": "relaxed structure and formation energy", "method": {"name": "r²SCAN", "program": "dft", "known_error": "On alloys and other crystals with few anions or none in our tests, it missed measured formation enthalpies by 0.05 eV per atom and volumes by 1.5% on average. Its competing phases and elements may have used any of our builds. Put on one zero, their energies agreed within 0.13 meV per atom in nine of ten, but about one magnetic run in fifty ended in another state."}, "notes": ["A learned potential took the relaxation's first steps, and DFT finished it. No distortion of lower symmetry was looked for, except any that an order of spins or orbitals brings, so the crystal may be unstable against one.", "The hull is built from a list of measured and predicted phases of these elements, in the same method. Most of those were relaxed by a learned potential and then loosely by DFT, which in a few left the potential's cell as it was.", "In our tests the cohesive energies of 22 transition metals missed by 0.4 eV per atom on average, and a compound carries its elements' errors in proportion.", "The states at the Fermi level are averaged over about 0.1 eV.", "Our list of phases has no other structure of this formula, so none was compared."], "values": {"formation_energy_eV_per_atom": -0.563, "energy_above_hull_meV_per_atom": 74, "cohesive_energy_eV_per_atom": 4.68, "band_gap_eV": 0.0, "states_at_fermi_level_per_eV_per_atom": 0.56, "unenhanced_sommerfeld_coefficient_mJ_per_K2_per_mol_of_atoms": 1.31, "density_g_per_cm3": 6.02, "volume_Å3_per_atom": 17.33, "magnetic_order": "none", "dimensions_of_bonding": 3, "is_polar": false, "nearest_neighbours_Å": {"Zn–Al": 2.58, "Al–Ge": 2.61, "Zr–Zn": 2.7}, "neighbours": {"Zr": "1 Zn at 2.70 Å, 4 Ge at 2.85 Å, 6 Al (4 at 3.04 and 2 at 3.09 Å) and 4 Zr at 3.66 Å", "Zn": "6 Al at 2.58 Å and 3 Zr at 2.70 Å", "Al": "2 Zn at 2.58 Å, 2 Ge at 2.61 Å, 2 Al at 3.00 Å and 6 Zr (4 at 3.04 and 2 at 3.09 Å)", "Ge": "3 Al at 2.61 Å and 6 Zr at 2.85 Å"}, "shortest_distances_of_other_pairs_Å": {"Zn–Zn": 3.83, "Ge–Ge": 3.83}, "lowest_mixture_of_other_formulas": [{"formula": "ZrZnAl2", "space_group": "P4/mmm", "share_of_atoms": 0.444, "formation_energy_eV_per_atom": -0.516, "structure_is_from": "the Materials Project"}, {"formula": "ZrGe", "space_group": "Pnma", "share_of_atoms": 0.289, "formation_energy_eV_per_atom": -0.875, "structure_is_from": "the Materials Project"}, {"formula": "ZrAl3", "space_group": "I4/mmm", "share_of_atoms": 0.133, "formation_energy_eV_per_atom": -0.525, "structure_is_from": "the Materials Project"}, {"formula": "Zr4AlGe7", "space_group": "I-4m2", "share_of_atoms": 0.133, "formation_energy_eV_per_atom": -0.638, "structure_is_by_analogy": true}], "energy_above_that_mixture_meV_per_atom": 74}, "structure": {"cell": {"a": 6.858, "c": 3.828}, "sites": [["Zr", "3f", 0.3932, 0, 0], ["Zn", "1a", 0, 0, 0], ["Al", "3g", 0.7477, 0, 0.5], ["Ge", "2d", "1/3", "2/3", 0.5]], "relaxed_in": "r²SCAN", "before_relaxation": {"source": "a calculated one from the Alexandria database", "space_group": "P-62m", "cell": {"a": 6.9, "c": 3.848}, "sites": [["Zr", "3f", 0.3943, 0, 0], ["Zn", "1a", 0, 0, 0], ["Al", "3g", 0.7464, 0, 0.5], ["Ge", "2d", "1/3", "2/3", 0.5]]}}, "notes_on_the_results": {"notes": ["The formation energy is relative to ω-Zr (lower in r²SCAN than its usual form), hcp Zn, fcc Al and diamond Ge.", "No lower state came from starting with parallel or opposed spins. The first, coarse run had moments, which died in the relaxation."]}, "run_times": {"relaxation_and_ground_state": ["The learned potential PET-MAD, first guess at the structure, which DFT may not use (9 atoms): 15 s on 4 vCPUs (AMD EPYC).", "r²SCAN single point, 11 runs: from 6 s (9 atoms, 225 k-points, light settings) to 25 s (18 atoms, 5×5×5 k-mesh, spin-polarised, light settings) on 4 vCPUs, summing to 2.2 min.", "r²SCAN single point, 3 runs (18 atoms, spin-polarised, light settings): from 12 s to 18 s (both of those: 180 k-points) on 16 vCPUs (AMD EPYC), summing to 45 s.", "r²SCAN relaxation, 2 runs (9 atoms, 360 k-points, spin-polarised, 6 steps): 19 to 23 s each on 16 vCPUs (AMD EPYC).", "r²SCAN single point with band energies (9 atoms, 360 k-points, bands at 144 k-points): 11 s on 16 vCPUs (AMD EPYC).", "Together these used 36 vCPU-minutes."]}}